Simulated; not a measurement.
{"kind": "a ferroelectric domain wall's energy and its barrier to moving", "material": "CdSe", "phase": "wurtzite (P6₃mc), whose non-polar parent has flat hexagonal layers. That phase is assumed, and needn't be the stable one, nor switch in practice", "condition": "on its own relaxed lattice", "wall": "180° wall on (11-20), the armchair inversion boundary", "method": "Plane-wave PAW DFT at 0 K, with no applied field and no zero-point energy, in our DFT code, whose builds are named with the runs below. The main method is r²SCAN+rVV10, on whose forces the structures were relaxed. The periodic cell has 60 sites and two walls, and is 32 Å long. Its first two vectors are the single domain's, and its third was free. The two domains were joined at a plane and relaxed, from 3 starts. The learned potential PET-MAD then relaxed 15 shaken or shifted copies of one wall, and DFT tried 1 of the other forms that it found. The step is a climbing elastic band of 7 images, on which one wall moves by 2.16 Å to its next like place, everywhere at once. PET-MAD relaxed 4 starting paths, and DFT 2 of them, with steps that the potential proposed. All that was done again in r²SCAN and PBEsol, each from its own relaxed crystal. The values in LDA and HSE06 are single points on the main method's structures, stretched to each one's own lattice, which tend to agree better than separate relaxations would. Our DFT code's energies are on a 3×3×1 k-mesh through Γ, where the relaxations had it shifted, at a cutoff of 450 eV (300 in HSE06). Its search for lower electronic states was on for each of those points, which were closed shells, without spin. A real wall moves far more easily, by small nuclei and with the help of heat.", "numerical_checks": "In a few early wurtzites and PbTiO₃, VASP's wall energies and barriers on the same structures lay within 3% of these. In 19 walls a search three times as wide changed no energy by over 0.1%, and lowered no barrier by over 3.4 mJ/m² (7%). In short cells of 17 wurtzites and PbTiO₃ the RPA's wall energies lay 3 to 14% over r²SCAN's, and its barriers within 9%. In AgI, CuI and CuBr its energies were 25 to 290% higher, and its barriers up to 41%. In nine fluorites its energies lay within 3%, but for the Pbca wall's, which were about 10 mJ/m² (35 to 71%) lower, and its barriers were up to 54% higher. In longer cells GaN's values moved by under 1%, and the energy and barrier of PbTiO₃'s 90° wall by 1.5 and 11%.", "series": ["Domain walls in CdSe, on its own relaxed lattice, changing the wall", "The 180° wall on (11-20), the armchair inversion boundary, in bulk CdSe that is strained across its polar axis, changing the biaxial strain", "The 180° wall on (11-20), the armchair inversion boundary, in crystals of the wurtzite family on their own lattices, changing the crystal"], "lab_check": "No measured barrier or binding energy was found, nor any directly measured wall energy, so those are unchecked. The main method met five of six marks on walls' structure and gap, which were set beforehand. At GaN's (10-10) wall one domain's Ga layers lie 7.5 pm along c from the other's N layers, against a measured 8 ± 1 (7% less), and the wall expands by 4.7 pm, against 0 ± 4, which is the miss (1.7% of the planes' spacing; Labat et al., doi:10.1021/acsnano.5b03857). That plane is lower than (11-20), as is seen. The gap there is unchanged within 0.4%, where luminescence suggests a fall of 0.55% (arXiv:1607.04036). That met its mark only barely, so small changes of a gap shouldn't be trusted. In GaN with 31% Sc, the steps between facing columns are 2% larger for the metals, and 15% smaller for N, than those imaged in a film that its authors modelled at that share (arXiv:2312.08645).", "wall_energy_mJ_per_m2": {"r²SCAN+rVV10": 125.9, "r²SCAN": 109.7, "PBEsol": 108.4, "LDA": 129.0, "HSE06": 102.2}, "barrier_to_one_step_mJ_per_m2": {"r²SCAN+rVV10": 93.1, "r²SCAN": 91.5, "PBEsol": 99.1, "LDA": 107.9, "HSE06": 92.8}, "agreement": "The methods agree on the sign of the wall's energy, and span 21% of the largest value. The methods agree on the sign of the barrier, and span 15% of the largest value.", "frame": "The wall lies in the xy plane, with the domain A above it and B below, and a step moves it upwards, so that B grows. From the non-polar parent, A's cations are shifted against its anions towards +x, and B's towards −x, and at a 90° wall both towards +z as well. A row is a line of atoms along x.", "in_r²SCAN+rVV10": {"single_domain": {"lattice_Å": {"a": 4.316, "c": 7.043}, "change_of_polarisation_as_the_wall_passes_by_Berry_phases_µC_per_cm2": 98.0}, "expansion_across_the_wall_pm": 13, "offset_of_A's_cation_lattice_from_B's_along_x_and_y_pm": [115, 0], "rows_across_the_wall": {"columns": "element, height above the wall (Å), shift along x (Å) from the middle of its three anions in the basal plane and the two along c", "rows": ["Cd -7.6 -0.873", "Cd -7.6 -0.873", "Cd -5.4 -0.880", "Cd -5.4 -0.880", "Cd -3.2 -0.867", "Cd -3.2 -0.867", "Cd -1.1 -0.753", "Cd -1.1 -0.753", "Cd 1.1 0.753", "Cd 1.1 0.753", "Cd 3.2 0.868", "Cd 3.2 0.868", "Cd 5.4 0.879", "Cd 5.4 0.879", "Cd 7.6 0.875", "Cd 7.6 0.875"]}, "bonds_and_charges": {"about": "An ion's neighbours are the counter-ions within 1.27 times the mean of its three shortest bonds.", "in_a_domain": {"Cd": {"ions_by_number_of_neighbours": {"4": 2}, "shortest_mean_longest_bond_Å": [2.641, 2.642, 2.646], "least_and_most_Bader_charge": [0.82, 0.82]}, "Se": {"least_and_most_Bader_charge": [-0.82, -0.82]}}, "within_2.9_Å_of_the_wall": {"Cd": {"ions_by_number_of_neighbours": {"4": 4}, "shortest_mean_longest_bond_Å": [2.613, 2.647, 2.675], "least_and_most_Bader_charge": [0.82, 0.82]}, "Se": {"least_and_most_Bader_charge": [-0.83, -0.83]}}, "the_same_at_the_top_of_the_step": {"Cd": {"ions_by_number_of_neighbours": {"3": 1, "4": 5}, "shortest_mean_longest_bond_Å": [2.597, 2.636, 2.721], "least_and_most_Bader_charge": [0.82, 0.84]}, "Se": {"least_and_most_Bader_charge": [-0.89, -0.81]}}}, "step": {"wall's_area_in_the_cell_Å2": 52.7, "images'_energies_meV": [0, 51, 227, 305, 196, 305, 226, 49, 0], "share_of_the_step's_dipole_by_formal_charges": [0.0, 0.05, 0.18, 0.3, 0.5, 0.7, 0.83, 0.96, 1.0], "furthest_move": "Cd, by 1.18 Å", "order": "The cell's 2 moving rows go one after another.", "field_that_would_tilt_every_image_below_the_start_to_first_order_MV_per_cm": 19.0}}, "in_r²SCAN": {"lattice_Å": {"a": 4.34, "c": 7.078}, "change_of_polarisation_as_the_wall_passes_by_Berry_phases_µC_per_cm2": 96.8}, "in_PBEsol": {"lattice_Å": {"a": 4.303, "c": 7.021}, "change_of_polarisation_as_the_wall_passes_by_Berry_phases_µC_per_cm2": 98.5}, "band_edges": {"about": "On the k-mesh, with the potentials lined up in the middles of the domains.", "r²SCAN+rVV10": {"gap_of_a_single_domain_eV": 1.094, "gap_of_the_cell_with_walls_eV": 1.124, "shifts_of_its_valence_and_conduction_edges_eV": [0.01, 0.04]}, "HSE06": {"gap_of_a_single_domain_eV": 1.532, "gap_of_the_cell_with_walls_eV": 1.566, "shifts_of_its_valence_and_conduction_edges_eV": [0.0, 0.04]}}, "structure_in_r²SCAN+rVV10": {"about": "The atoms within 5.5 Å of the plane where the domains were joined, in Å.", "cell": [[7.043, 0.0, 0.0], [0.0, 7.476, 0.0], [0.0, 3.737, 32.629]], "atoms": ["Cd -0.512 2.385 -5.462", "Cd 3.010 4.843 -5.462", "Se 0.365 4.875 -5.446", "Se 3.887 2.353 -5.446", "Cd -0.501 6.132 -3.284", "Cd 3.020 1.096 -3.284", "Se 0.377 1.140 -3.307", "Se 3.898 6.088 -3.307", "Cd -0.516 2.435 -1.205", "Cd 3.005 4.793 -1.205", "Se 0.334 4.903 -1.115", "Se 3.856 2.325 -1.115", "Cd 0.654 6.172 1.218", "Cd 4.176 1.056 1.218", "Se -0.197 1.165 1.127", "Se 3.325 6.063 1.127", "Cd 0.640 2.395 3.294", "Cd 4.162 4.833 3.294", "Se -0.238 4.878 3.322", "Se 3.284 2.350 3.322", "Cd 0.649 6.121 5.479", "Cd 4.171 1.107 5.479", "Se -0.227 1.135 5.454", "Se 3.294 6.092 5.454"]}, "run_times": ["r²SCAN+rVV10 relaxation of the unit cell in our DFT code, with starts or steps proposed by the learned potential PET-MAD, and its Berry phases (4 atoms): 41 s on 8 vCPUs (AMD EPYC).", "r²SCAN+rVV10 relaxations and elastic bands of a clean wall in our DFT code, with starts or steps proposed by the learned potential PET-MAD (60 atoms): 1,234 s on 16 vCPUs (AMD EPYC).", "r²SCAN+rVV10 single points in our DFT code, with a search for lower electronic states (60 atoms): 102 s on 16 vCPUs (AMD EPYC).", "LDA relaxation of the unit cell in our DFT code, with starts or steps proposed by the learned potential PET-MAD, and its Berry phases (4 atoms): 55 s on 8 vCPUs (AMD EPYC).", "LDA single points in our DFT code, with a search for lower electronic states (60 atoms): 87 s on 16 vCPUs (AMD EPYC).", "HSE06 relaxation of the unit cell in our DFT code, with starts or steps proposed by the learned potential PET-MAD (4 atoms): 63 s on 8 vCPUs (Intel Xeon).", "HSE06 single points in our DFT code, with a search for lower electronic states (60 atoms): 1,149 s on 16 vCPUs (AMD EPYC).", "r²SCAN relaxation of the unit cell in our DFT code, with starts or steps proposed by the learned potential PET-MAD, and its Berry phases (4 atoms): 85 s on 8 vCPUs (Intel Xeon).", "r²SCAN relaxations and elastic bands of a clean wall in our DFT code, with starts or steps proposed by the learned potential PET-MAD (60 atoms): 1,851 s on 16 vCPUs (Intel Xeon).", "r²SCAN single points in our DFT code, with a search for lower electronic states (60 atoms): 108 s on 16 vCPUs (AMD EPYC).", "PBEsol relaxation of the unit cell in our DFT code, with starts or steps proposed by the learned potential PET-MAD, and its Berry phases (4 atoms): 73 s on 8 vCPUs (Intel Xeon).", "PBEsol relaxations and elastic bands of a clean wall in our DFT code, with starts or steps proposed by the learned potential PET-MAD (60 atoms): 3,314 s on 16 vCPUs (Intel Xeon).", "PBEsol single points in our DFT code, with a search for lower electronic states (60 atoms): 80 s on 16 vCPUs (Intel Xeon)."]}